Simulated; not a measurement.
{"series": "Se replaced by O (1/2 for each (1×1) cell), on bare (0001) faces of the class: layered", "what_changes": "the material, and with it the slab's cell and thickness", "about": "These values are gathered from the members' own records, and the series may have further members that aren't given here. A pair of members is compared in the methods that have both. The methods disagree on it if two put it in opposite orders, each by more than any stated margin, and it's otherwise too close to tell if one is within that margin. Signs are counted likewise. A percentage is null where the mean size is within the margin. Agreement between methods doesn't show that they're right.", "quantities": [{"quantity": "the mean energy of Se(surface) + H₂O(g) → O(surface) + H₂Se(g), in eV", "methods_and_checks": ["r²SCAN+rVV10, on the lowest structures that a search on learned potentials and DFT's relaxations found. A mean or a change counts from the starting surface. RPBE, rev-vdW-DF2 and HSE06 are single points on the r²SCAN+rVV10 structures and lattice, and of those only rev-vdW-DF2 has dispersion. The cell keeps the untreated lattice, so a modified layer can be strained. Energies have no zero-point, thermal or spin–orbit terms, and none is a barrier. These values haven't been checked against measurements."], "members": [{"member": "a monolayer of MoSe₂, at 5.3 per nm²", "note": "The added atoms lie on the surface, and break none of its back bonds.", "r²SCAN+rVV10": 1.75, "RPBE": 1.44, "rev-vdW-DF2": 1.65, "HSE06": 2.06}, {"member": "a monolayer of WSe₂, at 5.3 per nm²", "note": "The added atoms lie on the surface, and break none of its back bonds.", "r²SCAN+rVV10": 1.55, "RPBE": 1.22, "rev-vdW-DF2": 1.44, "HSE06": 1.8}], "agreement": {"margin": 0.03, "all methods": {"on_each_member's_sign": {"agree": 2, "disagree": 0}, "on_each_pair's_order": {"agree": 1, "disagree": 0}}, "RPBE against r²SCAN+rVV10": {"on_each_member's_sign": {"agree": 2, "disagree": 0}, "on_each_pair's_order": {"agree": 1, "disagree": 0}, "mean_difference": -0.32, "mean_absolute_difference_as_percent_of_the_mean_size": 19.4, "mean_absolute_difference_in_changes_between_members_as_percent_of_their_mean_size": 10.0}, "rev-vdW-DF2 against r²SCAN+rVV10": {"on_each_member's_sign": {"agree": 2, "disagree": 0}, "on_each_pair's_order": {"agree": 1, "disagree": 0}, "mean_difference": -0.105, "mean_absolute_difference_as_percent_of_the_mean_size": 6.4, "mean_absolute_difference_in_changes_between_members_as_percent_of_their_mean_size": 5.0}, "HSE06 against r²SCAN+rVV10": {"on_each_member's_sign": {"agree": 2, "disagree": 0}, "on_each_pair's_order": {"agree": 1, "disagree": 0}, "mean_difference": 0.28, "mean_absolute_difference_as_percent_of_the_mean_size": 17.0, "mean_absolute_difference_in_changes_between_members_as_percent_of_their_mean_size": 30.0}}}, {"quantity": "the rise of the vacuum level over the slab's inside, in eV", "methods_and_checks": ["r²SCAN+rVV10, on the lowest structures that a search on learned potentials and DFT's relaxations found. A mean or a change counts from the starting surface. RPBE, rev-vdW-DF2 and HSE06 are single points on the r²SCAN+rVV10 structures and lattice, and of those only rev-vdW-DF2 has dispersion. The cell keeps the untreated lattice, so a modified layer can be strained. Energies have no zero-point, thermal or spin–orbit terms, and none is a barrier. These values haven't been checked against measurements."], "members": [{"member": "a monolayer of MoSe₂, at 5.3 per nm²", "r²SCAN+rVV10": 0.78, "RPBE": 0.76, "rev-vdW-DF2": 0.75, "HSE06": 0.85}, {"member": "a monolayer of WSe₂, at 5.3 per nm²", "r²SCAN+rVV10": 0.72, "RPBE": 0.7, "rev-vdW-DF2": 0.7, "HSE06": 0.77}], "agreement": {"margin": 0.03, "all methods": {"on_each_member's_sign": {"agree": 2, "disagree": 0}, "on_each_pair's_order": {"agree": 1, "disagree": 0}}, "RPBE against r²SCAN+rVV10": {"on_each_member's_sign": {"agree": 2, "disagree": 0}, "on_each_pair's_order": {"agree": 1, "disagree": 0}, "mean_difference": -0.02, "mean_absolute_difference_as_percent_of_the_mean_size": 2.7, "mean_absolute_difference_in_changes_between_members_as_percent_of_their_mean_size": 0.0}, "rev-vdW-DF2 against r²SCAN+rVV10": {"on_each_member's_sign": {"agree": 2, "disagree": 0}, "on_each_pair's_order": {"agree": 1, "disagree": 0}, "mean_difference": -0.025, "mean_absolute_difference_as_percent_of_the_mean_size": 3.3, "mean_absolute_difference_in_changes_between_members_as_percent_of_their_mean_size": 16.7}, "HSE06 against r²SCAN+rVV10": {"on_each_member's_sign": {"agree": 2, "disagree": 0}, "on_each_pair's_order": {"agree": 1, "disagree": 0}, "mean_difference": 0.06, "mean_absolute_difference_as_percent_of_the_mean_size": 8.0, "mean_absolute_difference_in_changes_between_members_as_percent_of_their_mean_size": 33.3}}}]}